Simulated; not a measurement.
{"formula": "MgNiGa2", "space_group": "Cmcm", "property": "electric field gradients and quadrupole couplings", "method": {"name": "r²SCAN", "program": "our DFT code", "known_error": "In our tests on 74 crystals, 83 quadrupole couplings of various elements lay typically 10% from the measured ones, and within 25% four times in five, though small ones can be far off."}, "notes": ["The gradients are for atoms at rest. Vzz is the tensor's principal value of largest size. A coupling is the size of eQVzz/h, for the isotope's tabulated quadrupole moment Q (Stone, IAEA, INDC(NDS)-0833, 2021).", "The gradient at Ni is less sure than the known error says. In our repeats of gradients over 0.3 × 10²¹ V/m² that passed our other checks, our DFT code's and VASP's sizes differed by over a quarter at 17 of 48 sites of Ni and 12 of 44 of Ir, against 4% of all others."], "caution": "Some of these results are doubtful; see the notes after them.", "values": {"sites": {"Mg": {"Vzz_1e21_V_per_m2": -1.77, "asymmetry": 0.98, "isotope": "25Mg", "quadrupole_coupling_size_MHz": 8.52, "highest_NQR_line_MHz": 2.26}, "Ni": {"Vzz_1e21_V_per_m2": 1.13, "asymmetry": 0.23, "isotope": "61Ni", "quadrupole_coupling_size_MHz": 4.43, "highest_NQR_line_MHz": 2.24}, "Ga": {"Vzz_1e21_V_per_m2": 5.36, "asymmetry": 0.26, "Vzz_axis": "along b", "isotope": "69Ga", "quadrupole_coupling_size_MHz": 22.2, "highest_NQR_line_MHz": 11.2}}}, "structure": {"cell": {"a": 3.886, "b": 9.1, "c": 6.897}, "sites": [["Mg", "4c", 0, 0.0661, 0.25], ["Ni", "4c", 0, 0.7818, 0.25], ["Ga", "8f", 0, 0.3545, 0.0544]], "relaxed_in": "r²SCAN", "starting_structure": "a calculated one from the Alexandria database"}, "ground_state": {"method": "r²SCAN", "program": "our DFT code", "energy_above_hull_meV_per_atom": 0, "magnetic_order": "none"}, "notes_on_the_results": {"notes": ["By Löwdin's projections, Ga's p orbital along the axis of Vzz holds 0.81 electrons, and the two across it 0.91 each on average. These counts move charge from anions to cations, so they compare only between sites with like neighbours, and to about 0.03 electron. In our tests an imbalance of under 0.2 electron followed the gradient poorly.", "At Mg and Ni, a coarser mesh of k-points may change the gradient by up to a quarter, or by 0.04 × 10²¹ V/m² where it is small.", "Where the asymmetry is near 1, Vzz's sign and axis say little."]}, "run_times": {"this_property": ["Our DFT code, r²SCAN single point with electric field gradients, 2 runs (8 atoms): 13 s (1,470 k-points) and 24 s (3,402 k-points) on 16 vCPUs (AMD EPYC).", "Our DFT code, r²SCAN single point (8 atoms, 800 k-points): 37 s on 4 vCPUs (AMD EPYC).", "Together these used 12 vCPU-minutes."]}}